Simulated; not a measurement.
{"formula": "Eu2SBr2", "space_group": "R-3m", "property": "magnetic ground state among collinear orders", "method": {"name": "r²SCAN+rVV10", "program": "dft", "known_error": "On compounds whose moments are Eu's in our tests, it told rightly whether a magnet has a net moment or is an antiferromagnet in 40 of 65, gave a net moment to 25 of the 51 antiferromagnets, and gave moments to all 6 that have no magnetic order. Its competing phases and elements may have used any of our builds. Put on one zero, their energies agreed within 0.13 meV per atom in nine of ten, but about one magnetic run in fifty ended in another state."}, "notes": ["The moments are spins alone, and a site's is that within a sphere whose radius is about 0.4 of its atom's shortest bond.", "r²SCAN can make the volume of a compound of divalent Eu 5% too small.", "r²SCAN puts europium's filled 4f states too high, so the real gap may be much wider than r²SCAN's."], "caution": "Some of these results are doubtful; see the notes after them.", "values": {"magnetic_order": "ferromagnetic", "kind_of_order_is_decided_in_this_method": false, "net_moment_μB_per_formula_unit": 14.0, "magnetisation_T": 1.07, "site_moments_μB": {"Eu": 6.84, "S": -0.06, "Br": -0.03}, "list_of_orders": [{"order": "parallel spins", "energy_meV_per_magnetic_atom": 0}, {"order": "spins opposed in none of the Eu–Eu pairs at 4.12 Å, none at 5.92 Å and all at 6.44 Å", "energy_meV_per_magnetic_atom": 0.0}, {"order": "spins opposed in 1/6 of the Eu–Eu pairs at 4.12 Å, half at 5.92 Å and half at 6.44 Å", "energy_meV_per_magnetic_atom": 8.9}, {"order": "spins opposed in all of the Eu–Eu pairs at 4.12 Å, all at 5.92 Å and none at 6.44 Å", "energy_meV_per_magnetic_atom": 13.6}]}, "structure": {"cell": {"a": 4.256, "c": 29.245}, "sites": [["Eu", "6c", 0, 0, 0.3898], ["S", "3a", 0, 0, 0], ["Br", "6c", 0, 0, 0.219]], "relaxed_in": "r²SCAN+rVV10", "starting_structure": "a calculated one from the Alexandria database"}, "ground_state": {"method": "r²SCAN+rVV10", "program": "dft", "energy_above_hull_meV_per_atom": 57}, "notes_on_the_results": {"notes": ["By their coarse meshes of k-points, the list's energies can be several meV off.", "The magnetic order is undecided, since the lowest states are too close to rank with confidence. One of them has opposed spins and no net moment, and the values are for another. The pairs that S bridges at over 140° are Eu–S–Eu at 5.92 Å (180°).", "This is the lowest state found from 14 collinear starts. The list's distances and energies, per Eu, are from rougher runs with fewer k-points, on the structure relaxed from parallel spins. With the full k-points, and relaxed only where that promised a gain, the best other state lies within 0.1 meV per Eu of it. The list leaves out further states, from +13.7 up."]}}